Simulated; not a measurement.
{"formula": "SrCmN2", "space_group": "R-3m", "property": "relaxed structure and formation energy", "method": {"name": "r²SCAN", "program": "dft", "known_error": "On compounds of Pa to Cm in our tests, with or without rVV10, it missed over 50 measured formation enthalpies by 0.07 to 0.08 eV per atom and 147 volumes by 2.2% on average."}, "notes": ["DFT took every step of the relaxation. No distortion of lower symmetry was looked for, except any that an order of spins or orbitals brings, so the crystal may be unstable against one.", "The values with spin–orbit coupling rest on a further run, with no atom moved and the spins started along c. All the others leave it out. With Pa to Cm we haven't tested the coupling's effect on the formation energy against measurement, and it can differ much between functionals and between programs.", "The hull is built from a list of measured and predicted phases of these elements, in the same method. Most of those were relaxed by a learned potential and then loosely by DFT, which in a few left the potential's cell as it was.", "In our tests the cohesive energies of Th to Cm missed by up to 1 eV per atom.", "The density takes Cm's mass number as 247.", "The states at the Fermi level are averaged over about 0.1 eV.", "Our list of phases has no other structure of this formula, so none was compared.", "Nearly all the compounds of Cm from which the hull is built are copies of like elements' compounds, so a missing competing phase is likelier than usual.", "Curium has no stable isotope, so this crystal is radioactive.", "r²SCAN can give a metal moments that are too large, or that the real one lacks, and can choose the wrong order."], "structure": {"cell": {"a": 3.587, "c": 18.021}, "sites": [["Sr", "3a", 0, 0, 0], ["Cm", "3b", 0, 0, 0.5], ["N", "6c", 0, 0, 0.2369]], "relaxed_in": "r²SCAN", "before_relaxation": {"source": "a guess, made by putting other elements into another crystal's structure, with its cell estimated from like compounds, by learned potentials and a fit to DFT's volumes", "space_group": "R-3m", "cell": {"a": 3.583, "c": 17.875}, "sites": [["Sr", "3a", 0, 0, 0], ["Cm", "3b", 0, 0, 0.5], ["N", "6c", 0, 0, 0.2335]]}}, "values": {"formation_energy_eV_per_atom": -1.101, "energy_above_hull_meV_per_atom": 25, "cohesive_energy_eV_per_atom": 4.89, "band_gap_eV": 0.0, "states_at_fermi_level_per_eV_per_atom": 0.48, "unenhanced_sommerfeld_coefficient_mJ_per_K2_per_mol_of_atoms": 1.12, "density_g_per_cm3": 9.0, "volume_Å3_per_atom": 16.73, "magnetic_order": "ferromagnetic", "kind_of_order_is_decided_in_this_method": true, "net_moment_μB_per_formula_unit": 6.0, "formation_energy_with_spin_orbit_eV_per_atom": -1.137, "band_gap_with_spin_orbit_eV": 0.0, "states_at_fermi_level_with_spin_orbit_per_eV_per_atom": 0.48, "dimensions_of_bonding": 3, "is_polar": false, "nearest_neighbours_Å": {"Cm–N": 2.43, "Sr–N": 2.7}, "neighbours": {"Sr": "6 N at 2.70 Å [SrN₆ octahedron, angles 83 to 97°]", "Cm": "6 N at 2.43 Å [CmN₆ octahedron, angles 85 to 95°]", "N": "3 Cm at 2.43 Å and 3 Sr at 2.70 Å"}, "shortest_distances_of_other_pairs_Å": {"Sr–Sr": 3.59, "Cm–Cm": 3.59, "Sr–Cm": 3.65}, "lowest_mixture_of_other_formulas": [{"formula": "CmN", "space_group": "Fm-3m", "share_of_atoms": 0.5, "formation_energy_eV_per_atom": -1.573, "structure_is_by_analogy": true}, {"formula": "SrN", "space_group": "C2/m", "share_of_atoms": 0.5, "formation_energy_eV_per_atom": -0.679, "structure_is_from": "the Materials Project"}], "energy_above_that_mixture_meV_per_atom": 25}, "notes_on_the_results": {"notes": ["Through its 6 N, Sr shares edges with 6 Sr and 6 Cm, and corners with 6 Cm. Through its 6 N, Cm shares edges with 6 Sr and 6 Cm, and corners with 6 Sr.", "The formation energy is relative to fcc Sr (ferromagnetic in r²SCAN, unlike the real metal; the moments lower that metal by about 8 meV per Sr atom), antiferromagnetic distorted double hcp Cm and N₂ molecules.", "The relaxed crystal is itself among the listed phases, one built by analogy with a form of SrCeN₂."]}, "run_times": {"relaxation_and_ground_state": ["r²SCAN single point, 8 runs (spin-polarised): from 13 s (4 atoms, 196 k-points) to 80 s (8 atoms, 250 k-points, light settings) on 4 vCPUs (Intel Xeon), summing to 4.7 min.", "r²SCAN single point, 7 runs (spin-polarised): from 12 s (16 atoms, 196 k-points, light settings) to 94 s (16 atoms, 1,024 k-points) on 16 vCPUs, summing to 3.9 min.", "r²SCAN relaxation, 6 runs (spin-polarised): from 26 s (4 atoms, 784 k-points, 6 steps) to 2.9 min (8 atoms, 288 k-points, 9 steps) on 16 vCPUs, summing to 8.2 min.", "r²SCAN single point with band energies, 2 runs (4 atoms, 4,096 k-points, spin-polarised): 37 s (bands at 300 k-points) and 63 s (bands at 5 k-points) on 16 vCPUs (Intel Xeon).", "r²SCAN single point with density of states (4 atoms, 2,048 k-points, spin-polarised): 15 s on 16 vCPUs (Intel Xeon).", "r²SCAN+SOC single point with density of states (4 atoms, 2,048 k-points): 93 s on 16 vCPUs (Intel Xeon).", "Together these used 4.4 vCPU-hours."]}}